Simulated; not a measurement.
{"formula": "BaCa2ZnS4", "space_group": "Cmcm", "property": "point defect", "of": {"defect": "S vacancy", "site": ["S", "4a", 0, 0, 0]}, "method": {"name": "HSE06 supercell at one k-point, with the atoms held where r²SCAN left them after a search in PBEsol, and corrected for its size", "program": "VASP 6.6.1, with our DFT code for the band gap and the permittivities, and pydefect 0.10.1 for the correction", "known_error": "Seven anion vacancies' levels were 0.5 eV from measured ones on average."}, "notes": ["The remaining notes are on the crystal's structure and ground state.", "The gap in r²SCAN is typically 20 to 30% too narrow, by our tests."], "caution": "Some of these results are doubtful; see the notes after them.", "structure": {"cell": {"a": 4.047, "b": 13.739, "c": 13.954}, "sites": [["Ba", "4c", 0, 0.1118, 0.25], ["Ca", "8f", 0, 0.3702, 0.0508], ["Zn", "4c", 0, 0.8383, 0.25], ["S", "4a", 0, 0, 0], ["S", "4c", 0, 0.4323, 0.25], ["S", "8f", 0, 0.2634, 0.6191]], "relaxed_in": "r²SCAN", "starting_structure": "a calculated one from the Alexandria database"}, "values": {"host_band_gap_eV": 3.04, "stable_charges": [2, 1, 0], "further_charges_may_be_stable": true, "transition_levels": [{"charges": "+2/+1", "above_valence_band_eV": 2.22, "below_conduction_band_eV": 0.82}, {"charges": "+1/0", "above_valence_band_eV": null, "below_conduction_band_eV": null}]}, "ground_state": {"method": "r²SCAN", "program": "our DFT code", "energy_above_hull_meV_per_atom": 27, "magnetic_order": "none"}, "notes_on_the_results": {"notes": ["The perfect crystal gains by a distortion that a defect or a carrier set off in another calculation, so it is probably unstable at 0 K, and these numbers are for the undistorted form.", "Charges from +2 to 0 were calculated, in a supercell of 80 atoms whose images lie 12.2 Å apart. There, at one mean-value k-point, away from Γ, VASP relaxed eight defect structures with PBEsol, and then, with r²SCAN, the best at each charge that the defect held. A relaxation stops, often at its first step in the second functional, once it is predicted to gain under 4 meV more in the first or 8 meV in the second, and that gain is counted. One that runs out of steps may have up to 50 meV left. The size correction (after Kumagai and Oba) uses a static permittivity taken as 11 to 53 by axis. In our DFT code's perturbation theory with r²SCAN a polar vibration is imaginary, at 35i cm⁻¹, so the crystal has no static permittivity of its own, and that vibration is taken as real and very soft. Of three sites it is on the one that is lowest at a charge of +2, by 0.26 and 0.93 eV in PBEsol. Its other charges were started only there, and on another site its levels may differ.", "VASP then ran HSE06 on three of the defect's structures and on the perfect cell, with the atoms held. Those are the states that were stable in r²SCAN or might become so, and the hybrid hasn't tested any other charge. The valence-band top is the perfect cell's highest level, moved by r²SCAN's step from its k-point to the true top, and the gap of 3.0 eV is HSE06's by our DFT code.", "A carrier that is widely spread in r²SCAN isn't shown to be localised in the hybrid. In so small a cell its exchange with itself and the size correction then make its level too deep, so that isn't settled.", "As the Fermi level rises through the gap, the defect's charge goes from +2 to +1, then 0. (+2/+1) lies 2.22 eV above the valence-band top and 0.82 eV below the conduction-band bottom. (+1/0) isn't settled, and came out 3.04 eV above the valence-band top and 0.01 eV below the conduction-band bottom. No negative state was found to be stable in the gap.", "Counting from the valence-band top, the study from r²SCAN's energies, in the same gap, has (+2/+1) at 2.18 eV; (+1/0) not settled.", "At a charge of +2, its 4 nearest Ca (at first 2.79 Å away) move about 0.3 Å outwards. At a charge of +1, with one unpaired electron and 63% of the atoms' spin on four Ca and two Ba, its 4 nearest Ca (at first 2.79 Å away) move about 0.15 Å outwards. At a charge of 0, its 4 nearest Ca (at first 2.79 Å away) move by under 0.05 Å on average.", "No run was made at a negative charge, since the search stops where PBEsol shows no level of the defect's own for more electrons, so such a state isn't ruled out.", "HSE06 often makes so wide a gap too narrow, by a few tenths of an eV or, in the widest, by over 2 eV, so levels may lie further from one edge or both than is given, and one just inside the true gap may be missed."]}, "run_times": {"this_property": ["Our DFT code, r²SCAN single point (16 atoms, 24 k-points): 12 s on 4 vCPUs (AMD EPYC).", "Our DFT code, HSE06 single point with band energies (16 atoms, 24 k-points, bands at 2 k-points): 92 s on 16 vCPUs (AMD EPYC).", "Our DFT code, r²SCAN single point with band energies (16 atoms, 96 k-points, bands at 4 k-points): 22 s on 4 vCPUs (AMD EPYC).", "Our DFT code, r²SCAN DFPT Γ-point phonons, permittivity and Born charges with their ground state (16 atoms, 48 k-points, further k-points of its own for the field's response): 46 s on 16 vCPUs (AMD EPYC).", "pydefect, finite-size charge corrections, 10 runs: 1 to 3 s each on 4 vCPUs, summing to 22 s.", "Its runs, timed or not, include those on the perfect crystal, and the semilocal search for the defect's structures."]}}